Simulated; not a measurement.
{"formula": "TiCoNiPt", "space_group": "Pmmm", "property": "orbital make-up of the electronic states", "method": {"name": "r²SCAN, with Löwdin's projections of the states", "program": "our DFT code", "known_error": "In our tests on 61 crystals, our DFT code and VASP agreed within 0.05 eV on a centre and 1 point on a share nine times in ten, but another choice of orbitals often changes a share by 10 to 60% of itself, and typically moves a centre by 0.1 eV, or by 0.3 for an early metal's d and 0.7 for a metal's p."}, "notes": ["Our DFT code projects the states on free atoms' orbitals, made orthogonal by Löwdin's method, and our own script averages over energy, so counts and shares are approximate.", "A shell's centre is the mean energy of the middle 80% of its filled states, over all its element's atoms, and its marks are the means around their 10% and 90% points. Its count includes its share of the bonds, so a formally empty shell has one too.", "Energies are from the Fermi level, and states are counted down to −12 eV, or −17 for Ti 3d. A shell may have gaps between its marks, so its centre is a mean and needn't be a level. Weight in a distant band can pull a mark far out, and the centre too.", "Densities of states are of both spins, and are converged to about 5%, except beside narrow peaks and in dips. Those at the Fermi level are averaged over about 0.1 eV, so beside a steep edge they take in its tail.", "The rest of the states lies in shells that aren't named, such as most elements' outer s, or in no orbital, as between the atoms. Most metals' empty p shells aren't projected on, so their neighbours' counts and shares take in part of that weight.", "These states are calculated without spin–orbit coupling, which would split Pt 5d.", "The remaining notes are on the crystal's structure and ground state.", "r²SCAN puts the magnetic metals Cr, Fe and Co too low in energy beside many of their compounds, so one that has been made can seem unstable, most of all where that element is among its competing phases.", "r²SCAN can give a metal moments that are too large, or that the real one lacks, and can choose the wrong order."], "structure": {"cell": {"a": 3.664, "b": 3.669, "c": 3.782}, "sites": [["Ti", "1a", 0, 0, 0], ["Co", "1f", 0.5, 0.5, 0], ["Ni", "1d", 0.5, 0, 0.5], ["Pt", "1g", 0, 0.5, 0.5]], "relaxed_in": "r²SCAN", "starting_structure": "a calculated one from the Alexandria database"}, "values": {"filled_shells": {"Ti 3d": {"electrons_per_atom": 2.9, "centre_eV": -2.99, "lower_mark_eV": -5.8, "upper_mark_eV": -1.0}, "Co 3d": {"electrons_per_atom": 7.9, "centre_eV": -2.19, "lower_mark_eV": -4.4, "upper_mark_eV": -0.8}, "Ni 3d": {"electrons_per_atom": 8.8, "centre_eV": -2.31, "lower_mark_eV": -4.4, "upper_mark_eV": -1.2}, "Pt 5d": {"electrons_per_atom": 8.9, "centre_eV": -4.61, "lower_mark_eV": -6.0, "upper_mark_eV": -1.9}}, "states_at_the_fermi_level_per_eV_per_atom": 0.29, "mean_states_per_eV_per_atom_in_ranges_from_the_fermi_level": {"−1.5 to 0 eV": 0.96, "−0.3 to 0 eV": 0.27, "0 to 0.3 eV": 0.46, "0 to 1.5 eV": 1.14}, "shares_at_the_fermi_level_percent": {"Co 3d": 46, "Ni 3d": 22, "Ti 3d": 12, "Pt 5d": 11, "the rest": 10}, "states_at_the_fermi_level_per_eV_per_atom_of_its_element": {"Ti 3d": 0.14, "Co 3d": 0.54, "Ni 3d": 0.26, "Pt 5d": 0.13}}, "ground_state": {"method": "r²SCAN", "program": "our DFT code", "energy_above_hull_meV_per_atom": 12, "magnetic_order": "ferromagnetic"}, "notes_on_the_results": {"notes": ["Within 1.5 eV of the Fermi level the density of states, per eV and atom and averaged over about 0.1 eV, is highest (1.81) at the upper end of that range. Within 1.5 eV of the Fermi level it is lowest (0.27) at −0.15 eV."]}, "run_times": {"this_property": ["Our DFT code, r²SCAN single point with density of states (4 atoms, 900 k-points, 5,508-point k-mesh for the density of states, spin-polarised): 28 s on 16 vCPUs (AMD EPYC)."]}}